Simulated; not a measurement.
{"defect": "interstitial O", "place": "1.2 Å into the Si from interface 1, the (001) interface of Si₀.₇₅Ge₀.₂₅ under Si", "stack": "Si₀.₇₅Ge₀.₂₅ on Si(001)", "series": ["an interstitial at one place by the interface (at atom Si125) in a stack of Si₀.₇₅Ge₀.₂₅ on Si(001), by its element"], "model": "The clean cell has 240 atoms and is 12.2 × 12.2 Å in the plane. It repeats 17 Å of Si₀.₇₅Ge₀.₂₅ and 16 Å of Si, with no vacuum. The cell is a coherent (001) superlattice of 17 Å of Si₀.₇₅Ge₀.₂₅ and 16 Å of Si, with Si's r²SCAN lattice constant in the plane (a = 5.444 Å). The Si₀.₇₅Ge₀.₂₅ is compressed by 0.9%. The alloy is quasi-random, with nearly its mean composition in each plane, and its band edges are those of a small cell that was chosen to match larger random ones'. It was built from the ideal lattices, and r²SCAN relaxed its atoms and, with the alloy ordered, its period.", "method": "Plane-wave PAW DFT in our DFT code, with waves that fade out about a cutoff of 510 eV and end at 561, the one k-point (¼, ¼, ¼) and 0.01 eV of Gaussian smearing. The meta-GGA r²SCAN and the screened hybrid HSE06 each relaxed all the atoms, at a fixed lattice. The learned potential PET-MAD, which knows no charge, relaxed 68 starts near this site and proposed 30 forms. Rough neutral single points, and then the relaxed states' orbitals, suggested which charges could be stable with the Fermi level between about -0.3 and 1.1 eV on HSE06's scale below. No charge past ±4 was tried, nor past ±2 in a cell that differs from the clean one only by an O atom or an added H. r²SCAN relaxed the likeliest forms, and some that were built by rule, with the charge +1, 0 or −2. In each charge that it held, it also relaxed any new form among the lowest two that another learned potential found from those forms and 32 or more distortions. That search had two rounds, whose starts and forms are counted together, repeats included. The second had more and other distortions, and handed up to twice as many forms to r²SCAN. HSE06 relaxed the lowest of them and further starts, with the charge +1 or 0. Each charge's lowest state was then solved again, in every functional, with a free spin and a search for lower electronic states. A charge counts only if it stays at the defect. Its periodic images are removed by this study's own solution of Komsa and Pasquarello's model, with a Gaussian charge and a fitted dipole between layers of calculated permittivity, lined up at the far atoms. As a check, HSE06 relaxed each state again in a cell of twice the area, without that search. A layer's band edges are calculated apart, in the same functional on a k-mesh, and lined up by the potential at its inner atoms. They are the bulk material's, and lack a thin layer's confinement, though a monolayer's are those of the lone sheet. A crystal's have r²SCAN's shift from spin–orbit coupling, which nothing else has, and a glass's lie in the tails of its bands. No energy has vibrations or temperature.", "known_errors": "Against 10 measured levels of dangling bonds at Si and SiC under SiO₂, HSE06 was 0.58 eV off on average (28% of the gap). That failed our check, as it did no better between like cases than predicting no change. On Si its +1/0 levels were on average 0.31 eV too low (28%), and its 0/−1 levels 0.13 eV too high (12%). On SiC those of a C adatom over a second-layer C, which may not be the measured centre, were 2.01 eV too high (62%). Against 46 measured levels of main-group defects in bulk crystals, placed in the middle of such stacks' channels, HSE06 gave a value for 43, and was 0.13 eV off on average (7% of the gap). That missed our marks, but beat predicting no change between like cases. Against 24 measured levels of transition metals placed likewise, HSE06 was 0.18 eV off on average (13% of the gap). That passed our check. Against 7 measured valence offsets of heterojunctions, HSE06 was 0.12 eV off on average (23% of their size). That missed our marks, but beat predicting no change between like cases. HSE06's isotropic hyperfine couplings were a median of 22% from 9 measured ones. That missed our marks, but beat predicting no change between like cases. This stack's HSE06 barrier for holes from Si₀.₇₅Ge₀.₂₅ into Si, as a mean over its interfaces, is 0.04 eV (21%) over the median of 4 laboratories' measurements. A 4×4 k-mesh moved r²SCAN's formation energies of seven defects by up to 0.03 eV (about 1%) in a stack on Si that is 12 Å wide, and a Si vacancy's by 0.18 eV (about 5%) in one of 11 Å. The search for forms had one round unless the method says two, and it can miss a lower one, above all in a glass. After one round, a harder search put some charge over 0.1 eV lower in r²SCAN in 18 of 70 random defects, by 0.55 eV on average (19% of those formation energies) and up to 1.3. After two, a third round did so in 8 of 50 others, by 0.47 eV on average (23% of those formation energies) and up to 1.0. A state with fewer than two unpaired electrons had our DFT code's light search for lower electronic states, and its standard one lowered none of 180 such states. In 139 defects, VASP's r²SCAN levels on the same structures differed by 0.02 eV on average (0.8% of the first layer's HSE06 gap).", "notes": ["None of the other charges that were tried gave HSE06 a deep level in that range. This cell can't show a shallow level."], "conventions": "Edges, levels and orbitals count from each functional's own valence edge of Si₀.₇₅Ge₀.₂₅, where that layer comes nearest to the defect. A formation energy has the Fermi level there, and exchanges atoms with O₂ molecules. Atoms keep their numbers in the clean stack. The near atoms' places count from the defect's centre, with z across the layers. Each is at its periodic image nearest that, so a bond may cross the cell's edge. An IAO charge is an atom's charge in our DFT code's intrinsic atomic orbitals.", "band_edges_eV": {"HSE06": {"Si₀.₇₅Ge₀.₂₅": {"valence": 0.0, "conduction": 0.91}, "Si": {"valence": -0.26, "conduction": 0.86}}, "HISS": {"Si₀.₇₅Ge₀.₂₅": {"valence": 0.0, "conduction": 1.17}, "Si": {"valence": -0.28, "conduction": 1.12}}, "TASK": {"Si₀.₇₅Ge₀.₂₅": {"valence": 0.0, "conduction": 0.83}, "Si": {"valence": -0.25, "conduction": 0.75}}, "r²SCAN": {"Si₀.₇₅Ge₀.₂₅": {"valence": 0.0, "conduction": 0.57}, "Si": {"valence": -0.24, "conduction": 0.52}}, "G₀W₀ from HSE06, in the bulk crystal, on HSE06's scale, with no like correction to the defect's levels": {"known_error": "G₀W₀'s edges aren't shown to be better than the hybrids'. It has no vertex terms or vibrations, its gap of Si is 1.41 eV, or 26% over the 1.12 measured at room temperature, and a start from r²SCAN made seven crystals' gaps 6 to 15% narrower.", "Si₀.₇₅Ge₀.₂₅": {"valence": -0.55, "conduction": 0.62}, "Si": {"valence": -0.81, "conduction": 0.6}}}, "lowest held charges as the Fermi level rises through the gap of Si₀.₇₅Ge₀.₂₅": {"HSE06": ["0"], "HISS": ["0"], "TASK": ["0"], "r²SCAN": ["0"]}, "charge_states": [{"charge": "0", "formation_energy_eV": {"HSE06": -2.64, "HISS": -2.91, "r²SCAN": -2.78}, "in_HSE06": {"net_spin_moment_mu_B": 0, "atoms": [{"atom": "O241", "bonds_angstrom": {"Si140": 1.61, "Si125": 1.611}, "bond_angles_degrees": [167.8], "iao_charge": -0.92}, {"atom": "Si125", "bonds_angstrom": {"O241": 1.611, "Si115": 2.326, "Si131": 2.332, "Si116": 2.334}, "bond_angles_degrees": [99.2, 101.5, 106.8, 114.6, 115.7, 116.0], "iao_charge": 0.57, "iao_charge_in_the_clean_stack": 0.0}, {"atom": "Si140", "bonds_angstrom": {"O241": 1.61, "Si130": 2.325, "Si150": 2.331, "Si145": 2.335}, "bond_angles_degrees": [98.4, 103.2, 107.4, 114.3, 115.0, 116.1], "iao_charge": 0.58, "iao_charge_in_the_clean_stack": 0.0}], "new_bonds_angstrom": {"Si125–O241": 1.61, "Si140–O241": 1.61}, "broken_bonds_angstrom": {"Si125–Si140": 3.2}, "largest_move_of_a_host_atom_angstrom": {"within 5 Å": 0.42, "beyond": 0.11}, "included_correction_for_periodic_images_eV": 0.0, "near_atoms_angstrom": {"O241": [0.0, 0.0, 0.0], "Si140": [0.45, -1.13, 1.05], "Si125": [-0.38, 1.35, -0.8], "Si130": [1.05, -2.79, -0.47], "Si115": [-2.2, 0.56, -2.01], "Si116": [1.57, 1.73, -2.02], "Si145": [-1.49, -1.52, 2.29], "Si131": [-0.91, 2.95, 0.81], "Si150": [2.24, -0.27, 2.28], "Ge120": [-0.85, -3.22, -1.87], "Ge105": [-1.49, -1.33, -3.3], "Si110": [2.11, -0.2, -3.25], "Si112": [2.77, -2.03, -1.89], "Si135": [-3.29, -2.0, 0.83], "Si128": [-3.91, -0.17, -0.55], "Si126": [3.36, 2.2, -0.56], "Si133": [3.98, 0.38, 0.82]}}, "change of HSE06's formation energy in a cell of twice the area, eV": 0.0, "higher_forms_without_the_electronic_search": {"r²SCAN": [{"eV_higher": 0.04, "net_spin_moment_mu_B": 0, "new_bonds_angstrom": {"Si116–O241": 1.61, "Si126–O241": 1.61}, "broken_bonds_angstrom": {"Si116–Si126": 3.22}}, {"eV_higher": 3.29, "net_spin_moment_mu_B": 0, "new_bonds_angstrom": {"Si125–O241": 1.72, "Si126–O241": 1.72}}]}}], "charges_tried_and_not_held": {"HSE06": {"+1": "a hole lay in the stack's own filled states, wholly or in part"}, "r²SCAN": {"+1": "a hole lay in the stack's own filled states, wholly or in part"}}, "agreement_of_the_functionals": {"formation_energies_of_one_sign": "1 of 1"}, "run_times": ["r²SCAN relaxation in our DFT code (240 atoms): 38 s on 16 vCPUs (AMD EPYC).", "search of the defect's forms with the learned potential PET-MAD, 2 runs (241 atoms): 278 to 340 s each on 16 vCPUs (AMD EPYC, Intel Xeon).", "r²SCAN single point with a search for lower states in our DFT code (240 atoms): 121 s on 16 vCPUs (AMD EPYC).", "r²SCAN rough single points on the proposed forms in our DFT code, 8 runs (241 atoms): 130 to 157 s each on 16 vCPUs (AMD EPYC 9755, Intel Xeon 6975P-C).", "r²SCAN relaxation in our DFT code, 10 runs (241 atoms): 11 to 24 s each on one H100.", "relaxations with a learned potential, and not DFT, 2 runs (241 atoms): 7 to 10 s each on one shared H100.", "r²SCAN single point with a search for lower states in our DFT code (241 atoms): 12 s on one H100.", "HSE06 relaxation in our DFT code, 2 runs (240 to 480 atoms): 15 to 34 s each on one H200.", "HSE06 single point with a search for lower states in our DFT code (240 atoms): 36 s on one H200.", "HSE06 relaxation in our DFT code, 3 runs (241 to 481 atoms): 20 to 38 s each on one H100.", "HSE06 single point with a search for lower states in our DFT code (241 atoms): 40 s on one H100.", "HISS single point with a search for lower states in our DFT code (241 atoms): 61 s on one H100.", "HISS single point with a search for lower states in our DFT code (240 atoms): 59 s on one H200.", "TASK single point with a search for lower states in our DFT code (241 atoms): 12 s on one H100.", "TASK single point with a search for lower states in our DFT code (240 atoms): 140 s on 16 vCPUs (AMD EPYC)."]}